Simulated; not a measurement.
{"formula": "CuSbS2", "space_group": "Pnma", "property": "the optical frequencies, with the atoms that move in each", "method": {"name": "lattice dynamics at Γ, starting from the crystal as relaxed in B3LYP", "program": "our DFT code", "run_in": "B3LYP", "as_run": ["Our DFT code calculated the vibrations at Γ by perturbation theory in B3LYP, for the relaxed crystal. The force constants come from a coarser k-mesh than usual, and are corrected by the change that r²SCAN shows between the two."], "in_general": "The harmonic frequencies at the zone centre of the primitive cell are calculated in the ground state's own method and magnetic order, for a metal or an insulator. They leave out the longitudinal shift, anharmonicity and the rest of the zone, so they can't show that a crystal is stable. Against 15 or more crystals' measurements, r²SCAN's and HSE06's highest frequency was typically 2 or 3% off, more if soft. Our DFT code gives the force constants, or VASP the forces on displaced atoms, from which our own scripts take them. The scripts impose the crystal's symmetry and the acoustic sum rule, and find the modes."}, "notes": ["Our DFT code calculated the vibrations at Γ by perturbation theory in B3LYP, for the relaxed crystal. The force constants come from a coarser k-mesh than usual, and are corrected by the change that r²SCAN shows between the two."], "structure": {"cell": {"a": 6.244, "b": 3.885, "c": 15.39}, "sites": [["Cu", "4c", 0.2589, 0.25, 0.1733], ["Sb", "4c", 0.2501, 0.25, 0.9231], ["S", "4c", 0.1381, 0.25, 0.321], ["S", "4c", 0.3676, 0.25, 0.6019]], "relaxed_in": "B3LYP", "starting_structure": "a measured one from the Crystallography Open Database"}, "values": {"lowest_optical_vibration_at_Γ_in_cm⁻¹": 32, "highest_vibration_at_Γ_without_the_longitudinal_shift_in_cm⁻¹": 339}, "notes_on_the_results": {"notes": ["Optical vibrations at Γ in cm⁻¹, each with the element that has the largest share of its kinetic energy: 32 (61% Sb), 35 (41% Cu), 38 (60% Sb), 39 (69% Sb), 43 (60% Sb), 46 (73% Sb), 63 (46% Sb), 65 (71% Cu), 66 (68% Cu), 68 (49% Cu), 70 (54% Cu), 71 (64% Cu), 75 (77% Cu), 87 (63% Sb), 91 (74% Sb), 106 (75% Cu), 109 (79% Cu), 117 (69% Cu), 119 (50% Cu), 120 (70% Cu), 122 (60% Cu), 146 (59% S), 151 (81% S), 158 (87% S), 160 (84% S), 197 (87% S), 201 (73% S), 203 (88% S), 214 (79% S), 219 (85% S), 221 (86% S), 221 (89% S), 224 (81% S), 225 (93% S), 231 (82% S), 250 (90% S), 250 (91% S), 285 (84% S), 293 (83% S), 306 (85% S), 307 (84% S), 332 (87% S), 332 (88% S), 338 (86% S), 339 (84% S). In a polar crystal these are the transverse frequencies.", "Each element's frequency in cm⁻¹, if one of its atoms moved in every primitive cell, all in step, with the other atoms held, as a root mean square over sites and directions: Cu 106, Sb 132 and S 231. That leaves out the forces between an atom and its own copies, the nearest 3.9 Å away, so an atom that moved alone could be far faster. The root mean square of all the frequencies at Γ, with the three acoustic ones as zero, is 184 cm⁻¹."]}, "run_times": {"this_calculation": ["Our DFT code, B3LYP DFPT Γ-point phonons with their ground state (16 atoms, 18 k-points): 17 min on 32 vCPUs (Intel Xeon).", "Our DFT code, r²SCAN DFPT Γ-point phonons with their ground state, 2 runs (16 atoms): 1.9 min (18 k-points) and 7.2 min (100 k-points) on 16 vCPUs (AMD EPYC).", "Together these used 12 vCPU-hours."]}}